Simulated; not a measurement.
{"formula": "CuScSb2S5", "space_group": "Cmc2_1", "property": "point defect", "of": {"defect": "Sc vacancy"}, "method": {"name": "r²SCAN+rVV10 supercell at one k-point, searched from several starting structures in PBEsol, corrected for its size, and set against HSE06's band edges", "program": "VASP 6.6.1, with our DFT code for the band edges and the permittivity, and pydefect 0.10.1 for the correction"}, "notes": ["Charges from +3 to −3 were calculated, in a supercell of 54 atoms whose images lie 10.6 Å apart. There, at one mean-value k-point, away from Γ, VASP relaxed 37 defect structures with PBEsol, and then, with r²SCAN+rVV10, the best at each charge that the defect held. A relaxation stops, often at its first step in the second functional, once it is predicted to gain under 4 meV more in the first or 8 meV in the second, and that gain is counted. One that runs out of steps may have up to 50 meV left. The size correction (after Kumagai and Oba) uses a static permittivity of 13 to 40 by axis.", "At a charge of −1 or above, the vacancy's holes can bond the anions around it in many ways. So further starting structures brought those anions together, or moved one towards the empty site. The most promising new structures, if any, were also relaxed in r²SCAN+rVV10, and count where it finds them clearly lower. A still lower one isn't ruled out.", "The remaining notes are on the crystal's structure and ground state.", "r²SCAN+rVV10 puts Cu's and Ag's filled d levels too high, so such a compound's gap is typically 0.6 to 1.1 eV too narrow, and can close."], "caution": "Some of these results are doubtful; see the notes after them.", "values": {"host_band_gap_eV": 1.58, "stable_charges": [1, -1, -3], "further_charges_may_be_stable": true, "transition_levels": [{"charges": "+1/-1", "above_valence_band_eV": 0.24, "below_conduction_band_eV": 1.33}, {"charges": "-1/-3", "above_valence_band_eV": 0.56, "below_conduction_band_eV": 1.02}], "formation_energy_with_fermi_level_at_valence_band_top_eV": {"+3": 2.44, "+1": 2.1, "-1": 2.59, "-3": 3.71}, "formation_energy_with_fermi_level_in_mid_gap_eV": 1.34, "growth_for_these_energies": {"favours_the_defect": "most", "chemical_potentials_from_elements_at_0_K_eV": {"Sc": -4.74}, "in_equilibrium_with": ["the phases into which the crystal would decompose, in its place", "elemental Sb", "solid Sb₂S₃ from the Materials Project", "solid Sc₂S₃ from the Materials Project"]}}, "structure": {"cell": {"a": 3.777, "b": 17.925, "c": 11.718}, "sites": [["Cu", "4a", 0, 0.0737, 0], ["Sc", "4a", 0, 0.2997, 0.4495], ["Sb", "4a", 0, 0.3491, 0.7845], ["Sb", "4a", 0, 0.4123, 0.1866], ["S", "4a", 0, 0.0058, 0.163], ["S", "4a", 0, 0.1524, 0.4346], ["S", "4a", 0, 0.189, 0.0922], ["S", "4a", 0, 0.2115, 0.795], ["S", "4a", 0, 0.4412, 0.395]], "relaxed_in": "r²SCAN+rVV10", "starting_structure": "a calculated one from the Alexandria database"}, "ground_state": {"method": "r²SCAN+rVV10", "program": "our DFT code", "energy_above_hull_meV_per_atom": 16, "magnetic_order": "none"}, "notes_on_the_results": {"notes": ["Aligned by the mean electrostatic potential, HSE06's valence-band top lies 0.50 eV below r²SCAN+rVV10's, and its conduction-band bottom 0.12 eV above r²SCAN+rVV10's, whose gap is 0.97 eV with the supercell's settings. These values leave out spin–orbit coupling, which narrows the ground state's gap by 0.02 eV. Unless it is said below, a deep level stays put while those edges move, so its depth changes by that edge's shift.", "The level (+1/−1) is where those two charges cross, but the charge 0 may be stable between them, since its hole might trap itself in so polar a crystal, and no distortion that would trap it was calculated. The charge of +1 may not be stable at all, since the state at a charge of 0 may lie lower. The level (−1/−3) takes more than one electron at once (negative U), and there the charge −2 lies 0.17 eV higher with its hole self-trapped (and its self-interaction taken out).", "At a charge of −3, its 6 nearest S (at first 2.53 to 2.65 Å away) move by up to 0.3 Å outwards, and its 2 nearest Cu (at first 3.01 Å away) move about 0.05 Å inwards. At a charge of −1, one S atom nearby moves 1.1 Å towards the site, and then has 1 S at 2.08 Å, 1 Cu at 2.33 Å and 1 Sc at 2.52 Å. At a charge of +1, one S atom nearby moves 1.6 Å towards the site, and then has 2 S at 2.08 Å.", "At a charge of +3 it or the atoms near it can rearrange, but the best such structure that was found misses being stable by 0.33 eV where it comes nearest: one S atom nearby moves 2.1 Å, and then has 2 S at 2.05 to 2.10 Å, and 5 atoms have between them formed 3 S–S bonds of 2.05 to 2.10 Å.", "These energies put the crystal 16 meV per atom above its competing phases of other formulas, which is within the functional's error, so it is taken as level with them, which narrows the chemical potentials' range or fixes them.", "The following capture's numbers are only for information, and aren't settled, since one of its two states is never stable. At a charge of −2 the defect can capture an electron from the conduction-band bottom, which frees 1.19 eV. The atoms then move, by 2.2 amu^½ Å in mass-weighted distance, and give 0.20 eV to phonons, so the emission peaks at 0.99 eV. Of that relaxation, 0.12 eV is the correction for the cell's size, mostly for the ions' polarisation beyond it. The motion and its forces are only those within the cell. By the forces that set off that motion, the phonons' mean energy is 24 meV, and so the Huang–Rhys factor is 8.2. That makes the band 0.17 eV wide at half its height in the cold, and 0.25 eV at 300 K. The two states' parabolas cross 1.2 eV up, which is the classical barrier to capture without light. Any error in HSE06's gap passes into these energies. This capture is at the level (−2/−3), 0.39 eV above the valence-band top and 1.19 eV below the conduction-band bottom. That isn't among the levels above, since the state at a charge of −2 misses being stable by 0.17 eV where it comes nearest. In that state the hole traps itself. It is shared by two Cu, which close from 3.68 to 3.48 Å and hold 30% and 25% of its orbital.", "These further numbers aren't settled. A state at a charge of 0 isn't counted, since this method can't put a further, loosely held hole on the same footing as the trapped first one. If it is counted, then by r²SCAN+rVV10's own states, at +3, +2, +1, 0, −1, −2 and −3, without the trapped one, (0/−1) lies 0.15 eV inside the valence band. A carrier in a wide orbital is counted from its band edge there, and moves with it from r²SCAN to HSE06. The energy of so spread a hole depends on the cell. At its one k-point, the perfect crystal's highest filled level lies 0.30 eV below the valence-band top.", "With the Fermi level at the valence-band top, the formation energy is 3.32 eV at a charge of −2. By these runs that charge is never stable.", "With the Fermi level less than 0.34 eV below the conduction-band bottom its energy is below zero, so it would form until it had pushed the Fermi level back.", "The level (+1/−1) lies inside r²SCAN's own valence band, and would leave the gap if it moved with that edge to HSE06's. Only the nearest neighbours are listed, so longer bonds may be left out."], "on_the_method": {"known_error": "This sort of defect wasn't checked systematically, but donors' levels deeper than 0.1 eV were 0.4 eV from measured ones on average, and anion vacancies' 0.6 eV; formation energies were 0.5 eV off for Schottky and Frenkel pairs, nearly all in halides, and a like calculation of neutral oxygen vacancies was 0.8 eV off."}}, "run_times": {"this_property": ["Our DFT code, r²SCAN single point, 2 runs (18 atoms): 16 s (24 k-points) and 47 s (120 k-points) on 4 vCPUs (AMD EPYC).", "Our DFT code, r²SCAN single point with band energies, 2 runs (18 atoms, 81 k-points): 16 s (bands at 16 k-points) and 26 s (bands at 86 k-points) on 16 vCPUs (AMD EPYC).", "Our DFT code, HSE06 single point with band energies (18 atoms, 60 k-points, bands at 2 k-points): 2.4 min on 32 vCPUs (Intel Xeon).", "Our DFT code, r²SCAN single point with band energies (18 atoms, 81 k-points, bands at 4 k-points): 25 s on 4 vCPUs (Intel Xeon).", "Our DFT code, r²SCAN DFPT Γ-point phonons, permittivity and Born charges with their ground state (18 atoms, 81 k-points, further k-points of its own for the field's response): 2.3 min on 16 vCPUs (Intel Xeon).", "pydefect, finite-size charge corrections, 54 runs: 2 to 4 s each on 4 vCPUs (AMD EPYC), summing to 2.1 min.", "Its runs, timed or not, include those on the perfect crystal, and any on an element, but not those behind its hull of competing phases."]}}